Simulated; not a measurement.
{"formula": "SiO2", "space_group": "P2_1/c", "property": "surface energy and band edges", "of": {"face": "(1 0 -1)", "termination": "O, with Si at 1.53 Å beneath it as cut"}, "method": {"name": "r²SCAN on a slab", "program": "dft"}, "notes": ["The cut isn't flat, but goes round some atoms.", "The cut breaks 4.7 Si–O (1.61 Å) bonds per nm², for the two new faces together.", "The slab is bare and stoichiometric. A learned potential (PET-OMat) chose its cut and starting positions, from which r²SCAN relaxed it.", "The remaining notes are on the crystal's structure and ground state.", "The gap in r²SCAN is typically 20 to 30% too narrow, by our tests."], "caution": "Some of these results are doubtful; see the notes after them.", "values": {"surface_energy_J_per_m2": null, "ionisation_energy_eV": null, "electron_affinity_eV": null}, "structure": {"cell": {"a": 8.524, "b": 4.939, "c": 9.796, "beta": 124.09}, "sites": [["Si", "4e", 0.1241, 0.107, 0.2876], ["Si", "4e", 0.374, 0.2414, 0.6628], ["O", "4e", 0.057, 0.7041, 0.768], ["O", "4e", 0.1988, 0.1602, 0.1708], ["O", "4e", 0.2959, 0.164, 0.4754], ["O", "4e", 0.4723, 0.5197, 0.2796]], "relaxed_in": "r²SCAN", "starting_structure": "a calculated one from the Materials Project", "slab": {"atoms": 48, "thickness_A": 16.0, "surface_cell": {"a": 4.94, "b": 8.66, "gamma": 90.0}}}, "ground_state": {"method": "r²SCAN", "program": "dft", "energy_above_hull_meV_per_atom": 8, "magnetic_order": "none"}, "notes_on_the_results": {"notes": ["More than 3.5 Å below the face, neighbouring atoms move 0.8 Å against each other as the slab relaxes, so it may no longer be a piece of this crystal. So its figures are unreliable, and none is given as a value.", "The remaining notes are on the crystal's structure and ground state.", "The crystal lies 8 meV per atom above another structure of this formula, a measured one (COD 9005017) in space group P3_221."], "on_the_method": {"known_error": "None applies, since it gives no value."}}, "run_times": {"this_property": ["The learned potential PET-OMat, first guess at the structure, which DFT may not use (24 atoms): 9 s on 4 vCPUs (Intel Xeon).", "The learned potential PET-OMat, screening and relaxations of candidate slabs, 3 runs (at most 128 atoms): from 2.9 min (1 face) to 17 min (14 faces) on 16 vCPUs (AMD EPYC), summing to 27 min.", "r²SCAN relaxation in a fixed cell, 7 runs (8 k-points, cell with vacuum): from 32 s (72 atoms, 6 steps) to 90 s (48 atoms, 25 steps) on 16 vCPUs (AMD EPYC), summing to 6.1 min.", "r²SCAN single point, 8 runs (cell with vacuum): from 11 s (48 atoms, 6 k-points) to 24 s (72 atoms, 15 k-points) on 16 vCPUs (AMD EPYC), summing to 2.3 min.", "r²SCAN single point, 4 runs: from 13 s (24 atoms, 45 k-points) to 23 s (48 atoms, 6 k-points, cell with vacuum) on 4 vCPUs (AMD EPYC), summing to 75 s.", "r²SCAN single point with band energies, 2 runs (72 atoms, 15 k-points, cell with vacuum): 42 s (bands at 29 k-points) and 43 s (bands at 18 k-points) on 16 vCPUs (AMD EPYC).", "r²SCAN single point with band energies, 2 runs (24 atoms, bands at 1 k-point): 13 s (16 k-points) and 13 s (30 k-points) on 4 vCPUs (AMD EPYC).", "HSE06 single point, 3 runs: from 13 s (24 atoms, 16 k-points) to 55 s (48 atoms, 6 k-points, cell with vacuum) on 16 vCPUs (AMD EPYC), summing to 1.9 min.", "Together these used 10 vCPU-hours.", "These runs were for 5 cuts of its faces together."]}}